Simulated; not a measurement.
{"formula": "IrCuGa2", "space_group": "Cmme", "property": "Bader charges", "method": {"name": "r²SCAN, with Bader's analysis of the density", "program": "our DFT code", "known_error": "In our tests on over 100 crystals, our DFT code's and VASP's mean charges of an element differed by 0.01 e in the median, and by about 0.3 e at most, in perchlorates, where our DFT code's match a calculation with all the electrons."}, "notes": ["Sites are numbered by element in the order of the structure's list, and are given only where an element's atoms differ by 0.05 e or more.", "A Bader charge is not an oxidation state: in a salt it's usually smaller, and in an alloy it also counts how the atoms share the space.", "Our own script averages the atoms' charges, and gives any maximum of the density on a bond between two like atoms of a non-metal or metalloid to those atoms.", "Electrons between the atoms, as in an electride, count as an atom's unless the density has a maximum there.", "The values leave out spin–orbit coupling."], "structure": {"cell": {"a": 5.078, "b": 8.148, "c": 5.248}, "sites": [["Ir", "4g", 0, 0.25, 0.314], ["Cu", "4a", 0.25, 0, 0], ["Ga", "4b", 0.25, 0, 0.5], ["Ga", "4g", 0, 0.25, 0.8292]], "relaxed_in": "r²SCAN", "starting_structure": "a calculated one, made by putting other elements into a structure from the Materials Project or the Crystallography Open Database and relaxing it with the learned potential PET-OMat"}, "values": {"mean_charges_e": {"Ir": -1.1, "Cu": -0.03, "Ga": 0.56}, "charges_of_unlike_sites_e": {"Ga1": 0.52, "Ga2": 0.61}, "mean_basin_volumes_Å3": {"Ir": 19.3, "Cu": 12.0, "Ga": 11.5}}, "ground_state": {"method": "r²SCAN", "program": "our DFT code", "energy_above_hull_meV_per_atom": 12, "magnetic_order": "none"}, "run_times": {"this_property": ["Our DFT code, r²SCAN single point with Bader charges (8 atoms, 864 k-points): 37 s on 4 vCPUs (AMD EPYC)."]}}